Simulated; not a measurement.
{"formula": "MnTi2S4", "space_group": "C2/m", "property": "band gap", "method": {"name": "HSE06, without phonons or spin–orbit coupling", "program": "dft", "known_error": "In our tests on 44 magnetic insulators of 3d metals, HSE06 missed the measured gap, mostly an edge of absorption, by 0.7 eV on average, and was usually too wide."}, "notes": ["The least direct gap is taken within one spin.", "HSE06's band edges were sought on its k-mesh, at points where the ground state's bands lie at or near their edges, and where its own levels pointed to a narrower gap. So a place that symmetry doesn't fix is usually taken from those bands, and is only rough.", "HSE06 can hold up moments and open a false gap in a compound that is really a metal, as many with one d electron or a mixed valence are.", "Coordinates of k are in the reciprocal axes of the conventional cell.", "The remaining notes are on the crystal's structure and ground state.", "Without a U, r²SCAN can turn an insulating sulfide or selenide with moments into a metal, as r²SCAN did GaV₄S₈ in our tests, though most such metals had no gap in HSE06 either.", "r²SCAN can give a metal moments that are too large, or that the real one lacks, and can choose the wrong order."], "caution": "The crystal's structure or ground state is in some doubt; see the notes after the results.", "values": {"band_gap_eV": 0.71, "gap_type": "between opposite spins", "valence_top_at": "near k = (0.87, 0.18, −0.01)", "conduction_bottom_at": "Γ", "least_direct_gap_eV": 1.0, "least_direct_gap_at": "near k = (1, 0.11, 0)"}, "structure": {"cell": {"a": 13.341, "b": 3.479, "c": 6.051, "beta": 117.77}, "sites": [["Mn", "2a", 0, 0, 0], ["Ti", "4i", 0.2562, 0, 0.2312], ["S", "4i", 0.122, 0, 0.7889], ["S", "4i", 0.3642, 0, 0.7037]], "relaxed_in": "r²SCAN", "starting_structure": "a calculated one from the Alexandria database"}, "ground_state": {"method": "r²SCAN", "program": "dft", "energy_above_hull_meV_per_atom": 5, "band_gap_eV": 0.0, "magnetic_order": "ferrimagnetic", "kind_of_order_is_decided_in_this_method": false}, "notes_on_the_results": {"notes": ["The valence top is in the minority spin, and the conduction bottom in the other.", "The structure was relaxed as a metal's, since r²SCAN leaves it no gap.", "The remaining notes are on the crystal's structure and ground state.", "The magnetic order is undecided, since the lowest states are too close to rank with confidence."]}, "run_times": {"this_property": ["HSE06 single point with band energies, 2 runs (7 atoms, 135 k-points, bands at 15 k-points, spin-polarised): 63 s to 1.9 min each on 16 vCPUs (Intel Xeon).", "PBEsol+U single point, 2 runs (7 atoms, 36 k-points, spin-polarised): 8 to 12 s each on 4 vCPUs (Intel Xeon).", "PBEsol+U search for the lowest filling of the orbitals (7 atoms, 36 k-points, spin-polarised, light settings): 2.0 min on 4 vCPUs (Intel Xeon).", "Together these used 56 vCPU-minutes."]}}